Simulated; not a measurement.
{"formula": "C22H12MnO8", "space_group": "P-1", "property": "magnetocrystalline anisotropy and orbital moments", "method": {"name": "r²SCAN with spin–orbit coupling, in the projected form, by second variation", "program": "dft", "known_error": "On insulators with first-row d³ or high-spin d⁵ ions in our tests, it missed the measured anisotropy by up to 0.35 meV per magnetic atom. On eight of those in the DFT code, second variation missed by up to 0.13 meV, which was half of that crystal's measured value, and gave the wrong sign for one with a tiny anisotropy. r²SCAN has no unique form for spins that can tilt. On 60 random magnets with small cells, in the DFT code but with older PAW data and coarser k-meshes, the spin–orbit part in its multicollinear form, which we trust less, differed from the projected form's by a median of 21%, and had the other sign for 6. In the projected form, second variation came within 10% of self-consistent runs for 56 of the 58 of those that had both."}, "notes": ["The anisotropy is for 0 K, and includes the dipolar energy.", "The remaining notes are on the crystal's structure and ground state.", "Without a U, the gap in r²SCAN+rVV10 of a compound with moments on an open d shell can be several times too narrow.", "r²SCAN+rVV10 can choose the wrong magnetic order, or give one to a crystal that really has none."], "caution": "The crystal's structure or ground state is in some doubt; see the notes after the results.", "structure": {"cell": {"a": 4.599, "b": 9.6, "c": 9.86, "alpha": 76.11, "beta": 80.51, "gamma": 79.32}, "sites": [["Mn", "1a", 0, 0, 0], ["H", "2i", 0.0697, 0.8255, 0.7488], ["H", "2i", 0.1698, 0.6371, 0.3081], ["H", "2i", 0.2987, 0.5943, 0.8848], ["H", "2i", 0.319, 0.2012, 0.6223], ["H", "2i", 0.4038, 0.4039, 0.4457], ["H", "2i", 0.4856, 0.2357, 1.0117], ["C", "2i", 0.0105, 0.7254, 0.7373], ["C", "2i", 0.0749, 0.4643, 0.7983], ["C", "2i", 0.1183, 0.5347, 0.2975], ["C", "2i", 0.1432, 0.5952, 0.813], ["C", "2i", 0.1985, 0.3259, 0.8856], ["C", "2i", 0.1925, 0.2718, 0.355], ["C", "2i", 0.2475, 0.4042, 0.3744], ["C", "2i", 0.3493, 0.1328, 0.4278], ["C", "2i", 0.4042, 0.1144, 0.5667], ["C", "2i", 0.4269, 0.0273, 0.2086], ["C", "2i", 0.4496, 0.0151, 0.3614], ["O", "2i", 0.1009, 0.2119, 0.8951], ["O", "2i", 0.2387, 0.9661, 0.1776], ["O", "2i", 0.3882, 0.9015, 0.8801], ["O", "2i", 0.4171, 0.3337, 0.9519]], "relaxed_in": "r²SCAN+rVV10", "starting_structure": "a measured one from the Crystallography Open Database"}, "values": {"anisotropy_constant_MJ_per_m3": 0.011, "anisotropy_energy_meV_per_magnetic_atom": 0.03, "easy_axis": "[−0.08 1 −0.75]", "hard_axis": "[1 −0.05 −0.05]", "direction_is_clear_of_the_known_error": false}, "ground_state": {"method": "r²SCAN+rVV10", "program": "dft", "energy_above_hull_meV_per_atom": 188, "magnetic_order": "antiferromagnetic"}, "notes_on_the_results": {"notes": ["In the calculated order, spins are opposed in all of the Mn–Mn pairs at 4.60 Å. The real crystal's pattern can be another.", "Spin–orbit coupling is added to the collinear state by second variation. In r²SCAN the spin moments within atomic spheres are Mn ±4.22 μB. Without spin–orbit coupling, and on a rough k-mesh, the gap is about 1.9 eV.", "The easiest direction comes out as [−0.08 1 −0.75]. Spins along [−0.13 0.68 1] cost 0.0296 meV per magnetic atom more, and along [1 −0.05 −0.05], the hardest, 0.0556. The barrier between the first two is K = 0.0115 MJ/m³. K is less than semilocal functionals usually miss by in an insulator, so which direction is easier isn't settled.", "In meV per magnetic atom, the energy along [−0.13 0.68 1] less that along [−0.08 1 −0.75] is made of +0.0240 from spin–orbit coupling in second variation and +0.0056 from the dipolar fields between the atoms (without a sample's shape). Half the change in each element's spin–orbit energy is Mn +0.0222, H +0.0000, C +0.0002, O +0.0018. That splits what two elements cause together equally between them, and would add up to the first part if second order were exact.", "Orbital moments projected on orthogonalised (Löwdin) atomic orbitals are all under 0.002 μB.", "The dipolar part is summed over the spin density of the run without spin–orbit coupling. It leaves out each atom's field on itself, taking an atom to be all the points that lie nearest to it. With touching spheres as the atoms, it would be +0.0015 meV per magnetic atom, in place of +0.0056.", "In its projected form, r²SCAN sees the spin density only along the direction that is being tested, so a tilt of the spins away from that direction has no exchange field.", "The finest k-mesh has 144 points, with a smearing of 0.05 eV. The directions are compared by their free energies at that smearing. The PAW data and the cutoff, of 594 eV, are the defaults of the DFT code.", "The remaining notes are on the crystal's structure and ground state.", "Its volume ends 9% smaller than in the measured structure from which it began."]}, "run_times": {"this_property": ["r²SCAN single point (86 atoms, 18 k-points, spin-polarised): 38 s on 8 vCPUs (Intel Xeon).", "NumPy and SciPy, dipolar sum over the spin density: 73 s on 8 vCPUs (Intel Xeon).", "r²SCAN single point with force-theorem magnetic anisotropy, continued from the converged state, 2 runs (86 atoms, 18 k-points, spin-polarised): 2.8 min and 9.9 min (144-point k-mesh for the non-self-consistent bands) on 8 vCPUs (Intel Xeon).", "Together these used 1.9 vCPU-hours."]}}